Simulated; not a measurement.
{"step": "MoH2Cp2* → MoHCp2* + H*", "covered_by": "NH*, 20 in the cell, or 11.4 a nm²", "abbreviations": {"Cp": "cyclopentadienyl, C5H5"}, "face": "Mo(110)", "about": "Part of a network of reactions for the thermal atomic layer deposition of Mo on itself. The slab was cut from the crystal at rev-vdW-DF2's lattice (a = 3.149 Å), and is 6.7 Å thick, with its lowest 50% of atoms held. In rev-vdW-DF2's tests of this slab with Cl, CO and an adatom, a finer k-mesh than the energies' moved an energy of adsorption by up to 0.03 eV (1.5%), a wider cell (where the site was the same) by 0.02 eV (0.8%), and more held layers by 0.02 eV (0.9%), where the percentages are of those energies' mean size. ", "method": "Plane-wave PAW DFT in our DFT code. rev-vdW-DF2 made the structures and vibrations, from starts that learned potentials proposed, and r²SCAN+rVV10, optB88-vdW and RPBE are single points on those structures. optB88-vdW is close kin to rev-vdW-DF2, so their agreement shows little. RPBE has no dispersion, so it binds large fragments too weakly, to the slab and to each other. A star marks what is adsorbed. Energies are electronic, with no zero-point energy unless they say so. PET-MAD ran with D3 dispersion. The slab is Mo100, with its lowest 50 atoms held, in a cell of 1.75 nm² by 27.5 Å, with a dipole correction. Its k-mesh is 2×2 shifted for structures and 3×3 for energies, which are extrapolated from a Gaussian smearing of 0.2 eV. Each energy had a search for lower electronic states. rev-vdW-DF2's also tested for a magnet, and the other methods have spin only where it found one. In a bond or a structure the slab's atoms are marked (s) and the layer's (l), and z is from the slab's highest atom under the layer alone. Atoms count as bonded within 1.22 times the sum of their covalent radii plus 0.1 Å, and hollows of different stacking aren't told apart. Wavenumbers are with the slab held still, so by the reduced mass the stretch of a bond to one of its atoms is too low, by up to about half where that atom is much the lighter. The layer is held still too, so the stretch of a heavy atom's bond to one of its light atoms can be several times too low. The layer's copies are spectators, and whatever the equation names is added to them. Every structure has that same count, which stay whole on the slab but are arranged anew, and its energy is taken against the layer alone, as its own search arranged it, which needn't be the lowest way. What is added can squeeze the spectators into the rest of a small cell, which can cost more than on a wide face at this coverage. Only a metal atom that is added, bare or in a complex, may bond to spectators, and not if one of its ligands is their like. Any other bond to one counts as another species, and so as another step. Whether such a layer would form, or last at a process's temperature, isn't tested here. Each reactant and product is at its lowest found, in a cell of its own with the whole layer. But MoH2Cp2* was sought by landing the free molecule, so a lower form may lie behind a barrier. A path may pass through such a form, and the values still count from the given one.", "the_layer_alone_in_rev-vdW-DF2": {"copies_by_their_bonds": {"N to 3 Mo": 15, "N to 4 Mo": 5}}, "search": "The learned potential PET-MAD began 18 scans and 40 guesses with the bonds half made, tried tops in 64 further arrangements of the spectators, and refined the lowest. A further search put DFT's top on the clean face among the spectators. DFT tried only the lowest few paths, and a lower one may exist. Moves between sites, of the spectators too, are taken to be faster than the step.", "known_errors": ["Against 15 barriers of small molecules on Ru, Rh, Ir and NiAl, derived from measurements (three are those of functionals that match molecular beams, one of them RPBE), the mean absolute error was 0.41 eV (46% of the mean size) in rev-vdW-DF2, 0.50 (55%) in r²SCAN+rVV10, 0.35 (39%) in optB88-vdW and 0.16 (18%) in RPBE. On average rev-vdW-DF2 put the 7 from the gas 0.56 eV (77%) too low, the 5 splittings on the surface 0.29 eV (31%) too low and the 3 recombinations 0.28 eV (22%) too high. In rev-vdW-DF2, 29 differences between them of over 0.2 eV (0.87 on average) were 58% off, and 86% had the right sign. So rev-vdW-DF2 missed our pass mark (0.2 eV and 25%, with differences under 50% off and 85% right in sign). RPBE met it. Trends between faces are barely tested. No measured case had a halogen, a precursor or a large ligand, or was on Mo or a silicide.", "In all 26 whole reactions that were checked against tabulated enthalpies (of metal halides, carbonyls and RuO₄), all four methods put the way from the gaseous precursor to the film too far uphill, by a mean 1.6 to 1.9 eV a molecule (47% to 57% of the mean size). Their spread doesn't show this error, and how it's shared among the steps is unknown.", "That check is of clean faces. Among spectators only two values were checked, water's binding among O on Ru and CO's barrier to burning among O on Rh (with 0.44 of a layer, against the measured 0.5), and the mean absolute error was 0.18 eV (20% of the mean size) in rev-vdW-DF2, 0.33 (37%) in r²SCAN+rVV10, 0.18 (21%) in optB88-vdW and 0.27 (30%) in RPBE. These are too few for a pass.", "A lower arrangement may exist. A fragment that is no step's reactant has seldom had such a start.", "Of 161 random states and tops on covered faces, a search twice as long from another seed found one lower by over 0.1 eV for 29 (18%), by 1.12 eV at most, and only a higher one for 25. It found one for 1 of the 2 that had none.", "In 14 random cases with no spin in the narrower cells, VASP's r²SCAN+rVV10 gave the saddles' heights over their two ends within 0.008 eV of this program's on average (1.0% of their mean size), and 0.04 eV at worst."], "outcome": "The top is a saddle that was converged on DFT's forces, with a negative curvature along its mode. DFT relaxations from its two sides gave the structures before and after it. Those could stop at 0.05 eV/Å, so either may be a shelf and no true minimum.", "top_above_the_reactants_eV": {"covered": {"rev-vdW-DF2": 1.8, "r²SCAN+rVV10": 1.8, "optB88-vdW": 1.87, "RPBE": 2.81, "range": "1.01 eV, 49% of their mean size (0.07 eV without RPBE)"}, "clean": {"rev-vdW-DF2": 0.12, "r²SCAN+rVV10": 0.15, "optB88-vdW": 0.13, "RPBE": 0.16}}, "top_above_the_free_molecule_eV": {"covered": {"rev-vdW-DF2": 1.01, "r²SCAN+rVV10": 0.86, "optB88-vdW": 0.91, "RPBE": 3.15, "range": "2.29 eV, 154% of their mean size (0.15 eV without RPBE)", "signs": "agree"}, "clean": {"rev-vdW-DF2": -4.5, "r²SCAN+rVV10": -4.88, "optB88-vdW": -4.28, "RPBE": -2.19}}, "rise_of_the_top_from_the_clean_face_eV": {"rev-vdW-DF2": 5.51, "r²SCAN+rVV10": 5.74, "optB88-vdW": 5.19, "RPBE": 5.34, "range": "0.55 eV, 10% of their mean size (0.55 eV without RPBE)", "signs": "agree"}, "rates": {"about": "By transition-state theory, at kT/h over the highest in free energy of the top and the two sides, with no tunnelling, diffusion or count of equivalent paths. Where two fragments meet, a constant is per site, and is to be multiplied by both coverages. The adsorbate's atoms vibrate harmonically on a rigid slab, with imaginary modes and those under 50 cm⁻¹ raised to that, which understates the entropy of what is loosely bound. They leave out the layer's own vibrations and the entropy of its arrangements. The products apart have no energy here, so no rise to them is counted.", "°C": [200, 300, 400], "forward": {"rev-vdW-DF2_zero_point_change_to_the_top_eV": -0.15, "rev-vdW-DF2_prefactor_over_the_top_at_300_°C_per_s": "2.6e+12", "log10_rate_constant_per_s": {"rev-vdW-DF2": [-5.3, -2.1, 0.1], "r²SCAN+rVV10": [-5.3, -2.2, 0.1], "optB88-vdW": [-6.0, -2.7, -0.4], "RPBE": [-16.1, -11.0, -7.5], "range": [10.8, 8.9, 7.6], "range_without_RPBE": [0.7, 0.6, 0.5]}}, "from_the_gas": {"about": "Of an ideal gas that is trapped at every collision, and then either leaves or takes this step, on 15 sites a nm². It assumes a free way to where the path begins, which may be a ready hole in the layer, so the real chance may be orders of magnitude lower.", "collisions_per_site_and_s_at_10_Pa": [5300.0, 4900.0, 4500.0], "log10_chance_per_collision_if_the_way_in_is_free": {"rev-vdW-DF2": [-14.7, -12.8, -11.5], "r²SCAN+rVV10": [-13.1, -11.5, -10.4], "optB88-vdW": [-13.6, -11.9, -10.7], "RPBE": [-37.6, -31.7, -27.5], "range": [24.5, 20.2, 17.1], "range_without_RPBE": [1.6, 1.3, 1.1]}}}, "in_rev-vdW-DF2": {"apart": {"MoH2Cp2*": "it lies clear of the slab"}, "along_the_path": {"before": {"eV_against_the_top_on_the_structures_mesh": -0.07, "parting_Mo1–H22_Å": 1.94, "bonded": "Mo to 3 Mo; H to 2 Mo; H to 1 Mo"}, "top": {"eV_against_the_top_on_the_structures_mesh": 0.0, "parting_Mo1–H22_Å": 2.48, "bonded": "Mo to 3 Mo; H to 3 Mo; H to 1 Mo"}, "after": {"eV_against_the_top_on_the_structures_mesh": -0.01, "parting_Mo1–H22_Å": 2.77, "bonded": "Mo to 3 Mo; H to 4 Mo; H to 1 Mo"}}, "at_the_top": {"bonds_to_the_slab_Å": {"Mo1–Mo(s)": [2.63, 2.85, 2.94], "H22–Mo(s)": [2.0, 2.02, 2.06], "H23–Mo(s)": [1.88]}, "own_bonds_Å": {"Mo1–C2": 2.33, "Mo1–C4": 2.36, "C2–C4": 1.44, "Mo1–C6": 2.36, "C4–C6": 1.42, "Mo1–C8": 2.37, "C6–C8": 1.43, "Mo1–C10": 2.35, "C2–C10": 1.43, "C8–C10": 1.42, "C12–C14": 1.38, "C14–C16": 1.44, "C16–C18": 1.38, "Mo1–C20": 2.38, "C12–C20": 1.46, "C18–C20": 1.46, "Mo1–H23": 1.84}, "bader_charge_e": -0.88, "bader_charges_e": {"Mo1": 0.85, "C2": -0.17, "C4": -0.15, "C6": -0.13, "C8": -0.1, "C10": -0.13, "C12": -0.1, "C14": -0.08, "C16": -0.07, "C18": -0.07, "C20": -0.24}, "work_function_eV": {"the_layer_alone": 2.91, "with_it": 3.47}, "wavenumbers_cm-1": "160i 41 69 74 113 118 124 140 152 170 181 196 250 306 320 352 559 573 573 592 602 646 690 735 766 773 794 806 812 819 825 849 857 872 913 918 972 984 1001 1013 1028 1045 1046 1057 1059 1106 1113 1204 1209 1243 1286 1330 1345 1359 1371 1402 1405 1418 1491 3042 3080 3085 3104 3112 3118 3127 3139 3149 3171", "to_the_nearest_spectators_Å": ["C12–H(l) 2.31", "H5–N(l) 2.38", "H5–N(l) 2.47"], "structure_Å": "Mo1 0.00 0.00 2.21; C2 2.15 -0.37 3.03; H3 3.06 -0.15 2.46; C4 1.46 -1.64 3.07; H5 1.71 -2.54 2.53; C6 0.39 -1.50 3.99; H7 -0.33 -2.27 4.26; C8 0.43 -0.19 4.54; H9 -0.28 0.23 5.25; C10 1.51 0.51 3.94; H11 1.79 1.54 4.15; C12 -2.07 1.65 3.99; H13 -1.72 2.59 3.56; C14 -2.45 1.44 5.30; H15 -2.47 2.20 6.08; C16 -2.79 0.05 5.47; H17 -3.15 -0.40 6.39; C18 -2.60 -0.59 4.27; H19 -2.81 -1.64 4.05; C20 -2.09 0.36 3.29; H21 -2.53 0.28 2.29; H22 -1.90 -0.46 0.69; H23 -0.38 1.70 1.64; Mo(s) -0.28 -1.40 0.01; Mo(s) -1.21 1.32 -0.01; Mo(s) 1.60 1.05 -0.03; Mo(s) -2.90 -2.08 -0.10; H(l) -3.06 2.16 1.96; N(l) 3.65 -2.35 1.16; N(l) 1.90 -4.68 1.31"}}, "notes": ["MoH2Cp2* is bound differently on the clean face (Mo to 4 Mo; C to 2 Mo (×4); C to 1 Mo; H to 1 Mo (×2)), so the two faces' values are of unlike states.", "In RPBE the reactant lies above the free molecule at this structure, so barriers and rates from that state mean little there."], "doubts": ["Some of these results are doubtful; see the notes after them."], "notes_on_the_results": {"doubts": ["On PET-MAD 6 of 56 starts of MoH2Cp2* broke up, so it may split where it reaches the slab, as most of those starts put it in a ready hole in the layer. Its state is only the lowest that stayed whole.", "MoH2Cp2* on the clean face has a ring that lies on the slab, and holds its Mo by only one carbon, so it's well on the way to splitting.", "In rev-vdW-DF2 2 of 5 starts of MoH2Cp2* on the clean face didn't stay as they were. The lowest of those became MoH2(cyclo[CCHCHCHCH])(Cp)* + H*, 0.69 eV below the given state, which may be short-lived.", "On PET-MAD 19 of 64 starts of MoH2Cp2* on the clean face broke up, so it may split as it lands. Its state is only the lowest that stayed whole."]}, "run_times": ["a search for a fragment's layers with the learned potential PET-MAD (158 atoms): 1,638 s on 16 vCPUs (AMD EPYC).", "anneals by molecular dynamics, and relaxations with a learned potential, and not DFT (140 atoms): 67 s on one shared H100.", "relaxations with a learned potential, and not DFT (140 atoms): 1 s on one shared H100.", "rev-vdW-DF2 relaxation of a slab in our DFT code, 4 runs (140 atoms): 139 to 415 s each on 16 vCPUs (AMD EPYC, Intel Xeon).", "rev-vdW-DF2 single point on a slab in our DFT code, with a search for lower electronic states, 2 runs (140 atoms): 96 to 1,545 s each on 16 vCPUs (AMD EPYC, Intel Xeon).", "a search for a fragment's poses with the learned potential PET-MAD (123 atoms): 732 s on 16 vCPUs (AMD EPYC).", "a search for a step's saddles with the learned potential PET-MAD, 3 runs (123 to 163 atoms): 1,008 to 2,047 s each on 16 vCPUs (AMD EPYC).", "a search for a fragment's poses among spectators with the learned potential PET-MAD (163 atoms): 1,494 s on 16 vCPUs (Intel Xeon).", "rev-vdW-DF2 search for a saddle and its ends in our DFT code, with the learned potential PET-MAD choosing the steps, 3 runs (163 atoms): 1,555 to 3,718 s each on 16 vCPUs (AMD EPYC, Intel Xeon).", "a run of our DFT code that needed more memory, 2 runs (140 to 163 atoms): 418 to 532 s each on 16 vCPUs (Intel Xeon).", "rev-vdW-DF2 single point on a slab in our DFT code, with a search for lower electronic states, 2 runs (140 to 163 atoms): 329 to 760 s each on 32 vCPUs (AMD EPYC, Intel Xeon).", "r²SCAN+rVV10 single point on a slab in our DFT code, with a search for lower electronic states, 2 runs (140 to 163 atoms): 603 to 722 s each on 16 vCPUs (AMD EPYC, Intel Xeon).", "optB88-vdW single point on a slab in our DFT code, with a search for lower electronic states, 2 runs (140 to 163 atoms): 222 to 511 s each on 16 vCPUs (AMD EPYC, Intel Xeon).", "RPBE single point on a slab in our DFT code, with a search for lower electronic states, 2 runs (140 to 163 atoms): 194 to 216 s each on 16 vCPUs (Intel Xeon).", "rev-vdW-DF2 force constants of an adsorbate by finite differences in our DFT code, 4 runs (163 atoms): 2,013 to 6,030 s each on 16 vCPUs (AMD EPYC, Intel Xeon)."]}